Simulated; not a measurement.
{"film": "amorphous In–Zn oxide (In:Zn = 2:1)", "defect": "one added F", "series": "Added F atoms in amorphous In–Zn oxide (In:Zn = 2:1), from site to site", "method": "Plane-wave PAW DFT in our DFT code, at the one k-point (¼, ¼, ¼) and at the film's own fixed lattice. r²SCAN found the structures, with the middle of a smooth cutoff at 330 eV in the searches and then at 540 eV. HSE06, DD-PBE0 and HISS are single points at those structures, at 510 eV. DD-PBE0 has 1/ε∞ = 0.246 of exact exchange, by the film's calculated ε∞, and HISS is a double range-separated hybrid. An even number of electrons was relaxed without spin, and then tested for a lower magnetic state in r²SCAN, but not in the hybrids. \"HSE06, relaxed\" is no single point, but has each structure converged again in HSE06. At each charge DFT relaxed starting structures about the site. Where a first round of those gave a form of the wanted sort, with an even number of electrons, a learned potential proposed more. The lowest form of that sort was taken, which needn't be the lowest in the cell. Where hops were searched, it then settled, step by step, into any lower minimum that it reaches with its charge kept, either over less than 0.2 eV or, if that minimum is no hop away, by a way no higher than its lowest hop. The film wasn't annealed about it. Only the ion F⁻ was searched, between the film's atoms or in the place of an O that it pushes out. The first starts lay within about 3.5 Å of the chosen O, and were followed wherever they relaxed to. A formation energy has the Fermi level at the same method's conduction edge, counts F from ½F₂ at rest, and has Kumagai and Oba's correction for a charge's images. The edges are from a 2×2×2 mesh through Γ. Electrons that spread over more than a quarter of the atoms are the band's, and give no value. Atoms' charges and spins, lengths and harmonic wavenumbers are r²SCAN's, the last with all but the defect's own atoms held. A free energy adds the ideal gases, those atoms' modes and an O₂'s spin states, less the chosen O's three modes for each O of the film that those atoms include or replace, and no other change in the film's vibrations or edges. To see whether the glass itself had relaxed, each of r²SCAN's forms was undone and relaxed, which can miss a gain. A form one hop away wasn't, and may include one. It's the end of a hop that was recorded, and others may end lower. In, Ga and Zn count as bonded to O, F or N within 2.65, 2.35 and 2.5 Å, and to Cl within 0.35 more. Two anions are bonded within 2.1 Å, or 2.3 with Cl. A metal's count of O leaves out an added O₂. Its bond to O is broken or made if it passes that length by 0.15 Å on both sides. Coordinates are in Å from the middle of the defect's anions, or from the O that has most of a lone hole, as are a form's distances to the chosen site and to other forms. The film's change leaves out any atom that is added or taken out, with its bonds.", "film's_making": "The film is modelled by 8 cubic, periodic and stoichiometric cells of 168 atoms, with no surface and no hydrogen of their own. A learned potential cooled each from a melt, at 30 K/ps from 1,900 to 700 K, at no pressure. Most compositions were cooled more slowly, but those like this one then tend to crystallise. r²SCAN relaxed the cells to zero pressure, though a cube keeps a shear stress of about 1 GPa, and aged them: it put a vacancy (neutral, and +2) or a proton at each O, or a hydride beside each metal atom, relaxed, undid that and relaxed again, and kept any form that was over 0.04 eV lower with no O–O or metal–metal bond. A wider search can still find lower ones. A sputtered or ALD film isn't made so, and its structure may differ.", "known_errors": "At 30 sites of ten such defects in three compositions, r²SCAN's search was repeated with up to twice the starts and other random shakes. Of their 55 forms, 51 kept their energy within 0.05 eV. The other four differed by 0.3 to 0.5 eV (20 to 35% of r²SCAN's mean gap), two each way, so a search can miss a lower form. In cells four times as large, relaxed again in r²SCAN at the lower cutoff and with no new search, 55 formation energies moved by 0.13 eV, and 39 levels by 0.12 (root mean squares; both about 9% of that gap). Those of charged added O, of two holes and of two trapped electrons moved by up to 0.5. At the same structures, 16 r²SCAN levels differed in VASP by 0.04 eV, and 47 formation energies by 0.08 (root mean squares; 3 and 6% of that gap).", "lab_check": "No energy or level of this defect in an amorphous film was compared with a measurement, so those and their trends with composition are unchecked. In crystals, the enthalpies of making ZnF₂ and GaF₃ from their metals' oxides and F₂, with O₂ given off, were compared with measured ones, at 298 K and with r²SCAN's harmonic modes. HSE06's were 2.5% off (0.05 eV for each F; a root mean square), within our bar of 0.2 eV, r²SCAN's and DD-PBE0's 3%, and HISS's 6%. HSE06's gap of amorphous InGaZnO₄ is 21% under measured ones, and DD-PBE0's and HISS's are 8 to 9% over.", "cell": {"atoms": "In48 Zn24 O96", "side_Å": 13.0, "film's_density_g/cm³": 6.48}, "site": "cell 2, site 93, an O that was chosen at random, apart from its cell's others", "cell's_gap_eV": {"r²SCAN": 0.71, "HSE06": 1.81, "DD-PBE0": 2.46, "HISS": 2.69, "HSE06, relaxed": 1.94}, "calculated_static_permittivity_in_the_correction": 14.2, "charges": [{"charge": "−1", "starting_structures": "54", "it_is": "a fluoride ion", "its_anions": [{"atom": "F", "its_metals_(and_how_many_O_each_has)": "In at 2.17 Å (4 O), In at 2.19 Å (5 O), In at 2.50 Å (5 O)", "Bader_charge_e": -0.8}], "from_the_chosen_site_Å": 4.9, "film's_change": {"furthest_move": "O by 1.01 Å", "move_over_0.5_Å": "1 O", "bonds_broken": "1 In–O"}, "atoms_within_3.5_Å_xyz": "F 0.00 0.00 0.00; In 0.24 -1.57 1.48; In 0.92 1.94 0.43; In 2.03 -0.85 -1.20; O 2.18 -1.08 0.89; O -1.30 -0.89 -2.11; O 0.05 2.24 -1.61; O -0.77 -0.12 2.71; O -1.12 2.35 1.08; Zn -0.56 0.68 -2.73; O 2.57 1.27 -0.71; O -1.17 -2.75 0.40; In -2.69 -1.53 -0.77; Zn -2.37 1.03 1.90; O 1.33 0.14 -2.92; O -3.36 -0.06 0.66", "its_own_atoms'_wavenumbers_cm⁻¹": [378, 309, 203], "formation_energy_eV": {"r²SCAN": -2.59, "HSE06": -2.49, "DD-PBE0": -2.79, "HISS": -3.2}, "of_which_the_images'_correction_in_r²SCAN_eV": 0.1, "to_add_for_a_free_energy_eV": {"against": "1 bar of F₂", "100 °C": 0.33, "250 °C": 0.45}}], "notes": ["At charge −1, relaxing in HSE06 led to another structure, with a move of 0.8 Å, so that has no value.", "HSE06's relaxation of the perfect film moved an atom by 0.8 Å, so its formation energies may include a change of the film's own."], "note_on_the_runs": "A run of rough relaxations has up to four, with the time of all and the steps of the longest.", "run_times": ["rough r²SCAN relaxations of a search, in our DFT code, 17 runs (168 to 169 atoms): 47 to 1,540 s each on 4 vCPUs (AMD EPYC, Intel Xeon).", "relaxations with a learned potential, and not DFT (169 atoms): 6 s on one shared H100.", "r²SCAN relaxation and single point, in our DFT code, 2 runs (168 to 169 atoms): 164 to 240 s each on 8 vCPUs (AMD EPYC).", "single points in HSE06, DD-PBE0, HISS, with the search for lower states, in our DFT code (169 atoms): 41 s on one H100.", "HSE06 relaxation and single point, in our DFT code (169 atoms): 24 s on one H100.", "r²SCAN force constants by finite differences, in our DFT code, 2 runs (168 to 169 atoms): 160 to 257 s each on 8 vCPUs (AMD EPYC).", "the molecule F₂ in each method, with its modes, in our DFT code (2 atoms): 208 s on 8 vCPUs (AMD EPYC 9755).", "single points in HSE06, DD-PBE0, HISS, with the search for lower states, in our DFT code (168 atoms): 50 s on one H200.", "HSE06 relaxation and single point, in our DFT code (168 atoms): 26 s on one H200.", "single points in r²SCAN, HSE06, DD-PBE0, HISS, with the search for lower states, in our DFT code (168 atoms): 145 s on one H200.", "single points in HSE06, with the search for lower states, in our DFT code (168 atoms): 40 s on one H200."]}